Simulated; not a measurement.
{"formula": "KRhF6", "space_group": "R-3", "property": "dielectric response", "method": {"name": "r²SCAN finite displacements for the vibrations and the Born charges, by forces and Berry phases, and HSE06 perturbation theory for the electronic permittivity, at 0 K, in its magnetic order and averaged over that order's domains", "program": "dft", "known_error": "In our tests of this method on magnetic insulators in which HSE06 gave a value, most of them with a U, the electronic permittivity was typically 5% from the measured one (12 crystals, whose mean errors reached 10%), and the static one typically 7% (15, many measured at room temperature, whose mean errors reached 21%), but no tested crystal had a moment on a 4d or 5d metal."}, "notes": ["Perturbation theory here doesn't take r²SCAN with spin, so the electronic permittivity is HSE06's, on the same structure.", "The indices and the reflectance, at normal incidence, hold well below the gap and above the vibrations, and the polarisability is by Clausius and Mossotti's relation. A single permittivity is a mean over directions, and the single index and the reflectance follow from the mean electronic permittivity. The principal indices are listed lowest first, and the birefringence is their spread.", "Tensors have x along a and y in the plane of a and b, and a Born tensor is that of the atom at its site's listed position, with a row for each direction of the field.", "The listed frequencies are harmonic, at Γ and transverse, with each degenerate set given once. Stability away from Γ wasn't calculated.", "The remaining notes are on the crystal's structure and ground state.", "r²SCAN can choose the wrong magnetic order, or give one to a crystal that really has none."], "caution": "Some of these results are doubtful; see the notes after them.", "structure": {"cell": {"a": 7.405, "c": 7.244}, "sites": [["K", "3a", 0, 0, 0], ["Rh", "3b", 0, 0, 0.5], ["F", "18f", 0.0639, 0.2288, 0.651]], "relaxed_in": "r²SCAN", "starting_structure": "a calculated one from the Materials Project"}, "values": {"static_permittivity": 5.74, "electronic_permittivity": 2.55, "ionic_permittivity": 3.18, "refractive_index": 1.6, "principal_refractive_indices": [1.59, 1.59, 1.612], "birefringence": 0.022, "reflectance_below_the_gap": 0.053, "electronic_polarisability_Å3_per_formula_unit": 9.33, "static_permittivity_tensor": [[5.67, 0, 0], [0, 5.67, 0], [0, 0, 5.88]], "electronic_permittivity_tensor": [[2.53, 0, 0], [0, 2.53, 0], [0, 0, 2.6]], "born_charges_e": [{"site": "K", "mean": 1.35, "tensor": [[1.32, -0.07, 0], [0.07, 1.32, 0], [0, 0, 1.42]]}, {"site": "Rh", "mean": 3.88, "tensor": [[3.76, 0.18, 0], [-0.18, 3.76, 0], [0, 0, 4.13]]}, {"site": "F", "mean": -0.87, "tensor": [[-0.52, 0.15, 0.19], [0.19, -1.18, -0.58], [0.14, -0.57, -0.92]]}], "infrared_active_frequencies_cm-1": [98, 112, 211, 233, 277, 304, 635, 640], "permittivity_that_each_adds": [1.68, 0.87, 0.0, 0.03, 0.09, 0.05, 0.17, 0.3], "other_optical_frequencies_cm-1": [72, 93, 240, 252, 481, 627], "highest_polar_longitudinal_frequency_cm-1": 698}, "ground_state": {"method": "r²SCAN", "program": "dft", "energy_above_hull_meV_per_atom": 0, "magnetic_order": "antiferromagnetic"}, "notes_on_the_results": {"notes": ["Of the 3.18 that the ions add to the mean permittivity, 1.68 comes from the vibration at 98 cm⁻¹ (kinetic energy 84% K), 0.87 from that at 112 cm⁻¹ (85% K and 10% F) and 0.30 from that at 640 cm⁻¹ (71% F and 29% Rh). The polar vibrations' mean frequency, weighted by what each adds and taken over inverse squares, is 113 cm⁻¹.", "The lowest optical vibration's kinetic energy is 100% F, and the highest one's 71% F and 29% Rh.", "Where the gap without exact exchange is narrow or closed, as it is here, HSE06's electronic permittivity can be far off.", "The structure's symmetry forbids piezoelectricity.", "For comparison, the crystal was relaxed again and calculated wholly in PBEsol, with a U of 3.5 eV on Rh. Its volume there is 4.7% larger. Its gap on the k-mesh is then 0.71 eV. That gives a mean electronic permittivity of 2.86 and a static one of 7.44, with the lowest vibration at 32 cm⁻¹. That relaxation, and any run in PBEsol with phonons or Berry phases, count in this record's times, but not in its values.", "The remaining notes are on the crystal's structure and ground state.", "In its magnetic order, a distortion strains the crystal by up to 1.1% and shifts atoms by up to 0.03 Å, which is averaged out in the structure that is given.", "Without a U, the gap in r²SCAN of a compound with moments on an open d shell can be several times too narrow.", "The ground state leaves out spin–orbit coupling, which is strong on Rh, and can change or remove the moments, and with them the order and any gap."]}, "run_times": {"this_property": ["r²SCAN finite-difference Γ-point phonons with their ground state (16 atoms, 180 k-points, spin-polarised): 9.8 min on 16 vCPUs (AMD EPYC).", "r²SCAN single point with Berry-phase polarisation, 25 runs (16 atoms, 240 k-points, spin-polarised): 18 to 60 s each on 16 vCPUs (AMD EPYC), summing to 20 min.", "HSE06 single point (16 atoms, 45 k-points, spin-polarised): 50 s on 16 vCPUs (AMD EPYC).", "HSE06 DFPT permittivity and Born charges with their ground state (16 atoms, 45 k-points, further k-points of its own for the field's response, spin-polarised): 4.2 min on 32 vCPUs (AMD EPYC).", "PBEsol+U single point, 4 runs (16 atoms, spin-polarised): from 9 s (24 k-points, light settings) to 17 s (48 k-points) on 4 vCPUs (AMD EPYC), summing to 55 s.", "PBEsol+U single point, 2 runs (16 atoms, spin-polarised): 18 s (160 k-points) and 23 s (192 k-points) on 16 vCPUs (AMD EPYC).", "PBEsol+U search for the lowest filling of the orbitals, 2 runs (16 atoms, 12 k-points, spin-polarised, light settings): 8 to 39 s each on 4 vCPUs (AMD EPYC).", "PBEsol+U relaxation (16 atoms, 80 k-points, spin-polarised, 8 steps): 22 s on 16 vCPUs (AMD EPYC).", "PBEsol+U single point with band energies, 2 runs (16 atoms, 160 k-points, spin-polarised): 18 s (bands at 76 k-points) and 28 s (bands at 302 k-points) on 16 vCPUs (AMD EPYC).", "PBEsol+U DFPT Γ-point phonons, permittivity and Born charges with their ground state (16 atoms, 160 k-points, further k-points of its own for the field's response, spin-polarised): 3.4 min on 16 vCPUs (AMD EPYC).", "Together these used 12 vCPU-hours."]}}